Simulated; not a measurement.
{"formula": "LaYCuSi3", "space_group": "Fmmm", "property": "Bader charges", "method": {"name": "r²SCAN, with Bader's analysis of the density", "program": "our DFT code", "known_error": "In our tests on over 100 crystals, our DFT code's and VASP's mean charges of an element differed by 0.01 e in the median, and by about 0.3 e at most, in perchlorates, where our DFT code's match a calculation with all the electrons."}, "notes": ["A Bader charge is not an oxidation state: in a salt it's usually smaller, and in an alloy it also counts how the atoms share the space.", "Our own script averages the atoms' charges, and gives any maximum of the density on a bond between two like atoms of a non-metal or metalloid to those atoms.", "Electrons between the atoms, as in an electride, count as an atom's unless the density has a maximum there."], "values": {"mean_charges_e": {"La": 1.41, "Y": 1.68, "Cu": -0.75, "Si": -0.78}, "mean_basin_volumes_Å3": {"La": 21.7, "Y": 16.5, "Cu": 18.0, "Si": 21.4}}, "structure": {"cell": {"a": 8.07, "b": 8.578, "c": 13.932}, "sites": [["La", "8h", 0, 0.2442, 0], ["Y", "8f", 0.25, 0.25, 0.25], ["Cu", "8i", 0, 0, 0.3324], ["Si", "8i", 0, 0, 0.1711], ["Si", "16n", 0.2451, 0, 0.4136]], "relaxed_in": "r²SCAN", "starting_structure": "a calculated one from the Open Quantum Materials Database"}, "ground_state": {"method": "r²SCAN", "program": "our DFT code", "energy_above_hull_meV_per_atom": 8, "magnetic_order": "none"}, "run_times": {"this_property": ["Our DFT code, r²SCAN single point with Bader charges (12 atoms, 360 k-points): 39 s on 4 vCPUs (AMD EPYC)."]}}